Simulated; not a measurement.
{"formula": "CoPt2", "space_group": "P-3m1", "property": "magnetocrystalline anisotropy and orbital moments", "method": {"name": "r²SCAN with spin–orbit coupling, in the projected form, by second variation, summed by tetrahedra", "program": "dft", "known_error": "On 20 ferromagnetic metals in our tests, given their measured structures and orders, it had the measured easy direction for 16 and the anisotropy constant within a factor of two for 10, but another order can reverse its sign. r²SCAN has no unique form for spins that can tilt. On 60 random magnets with small cells, in the DFT code but with smearing, older PAW data and coarser k-meshes, the spin–orbit part in its multicollinear form, which we trust less, differed from the projected form's by a median of 21%, and had the other sign for 6. In the projected form, second variation came within 10% of self-consistent runs for 56 of the 58 of those that had both."}, "notes": ["In the calculated order, spins are parallel out to 5.43 Å, and opposed in all of the Co–Co pairs at 6.65 Å and in half at 7.18 Å. The real crystal's pattern can be another.", "With so heavy an element, second variation can be a third off a self-consistent result.", "The anisotropy is for 0 K, and includes the dipolar energy. We haven't tested the orbital moments against measurements.", "The remaining notes are on the crystal's structure and ground state.", "r²SCAN puts the magnetic metals Cr, Fe and Co too low in energy beside many of their compounds, so one that has been made can seem unstable, most of all where that element is among its competing phases.", "r²SCAN can give a metal moments that are too large, or that the real one lacks, and can choose the wrong order."], "caution": "The crystal's structure or ground state is in some doubt; see the notes after the results.", "structure": {"cell": {"a": 2.715, "c": 6.654}, "sites": [["Co", "1a", 0, 0, 0], ["Pt", "2d", "1/3", "2/3", 0.3143]], "relaxed_in": "r²SCAN", "starting_structure": "a calculated one from the Alexandria database"}, "values": {"anisotropy_constant_MJ_per_m3": 8.05, "anisotropy_energy_meV_per_magnetic_atom": 2.1, "easy_axis": "c", "direction_is_clear_of_the_k_point_error": true, "orbital_moments_μB": {"spins along c": {"Co": 0.106, "Pt": 0.029}, "spins along a": {"Co": 0.04, "Pt": 0.062}}}, "ground_state": {"method": "r²SCAN", "program": "dft", "energy_above_hull_meV_per_atom": 40, "magnetic_order": "antiferromagnetic"}, "notes_on_the_results": {"notes": ["Spin–orbit coupling is added to the collinear state by second variation. In r²SCAN the spin moments within atomic spheres are Co ±2.18, Pt ±0.20 μB.", "The easy axis is c. Spins at right angles to it, along a, cost 2.13 meV per magnetic atom more, so K = 8.05 MJ/m³, to within about 0.26 from the k-points and how they are summed.", "In meV per magnetic atom, the energy along a less that along c is made of +2.10 from spin–orbit coupling in second variation with smearing, +0.14 from removing the smearing and −0.10 from the dipolar fields between the atoms (without a sample's shape). Half the change in each element's spin–orbit energy is Co +0.21, Pt +1.63. That splits what two elements cause together equally between them, and would add up to the first part if second order were exact.", "Orbital moments are means over a site's atoms, projected on orthogonalised (Löwdin) atomic orbitals, in second variation, and positive where parallel to the atom's spin.", "The dipolar part is summed over the spin density of the run without spin–orbit coupling. It leaves out each atom's field on itself, taking an atom to be all the points that lie nearest to it.", "In its projected form, r²SCAN sees the spin density only along the direction that is being tested, so a tilt of the spins away from that direction has no exchange field.", "The finest k-mesh has 4,608 points. The directions' energies are summed on it by tetrahedra, which have no smearing but converge more slowly with the k-mesh. The density, the spin and orbital moments and the elements' shares have a Gaussian smearing of 0.1 eV. The PAW data and the cutoff, of 627 eV, are the defaults of the DFT code.", "The remaining notes are on the crystal's structure and ground state.", "The crystal lies 40 meV per atom above another structure of this formula, one from Alexandria in space group I4/mmm."]}, "run_times": {"this_property": ["r²SCAN single point (6 atoms, 576 k-points, spin-polarised): 21 s on 4 vCPUs (Intel Xeon).", "NumPy and SciPy, dipolar sum over the spin density: 2 s on 4 vCPUs (Intel Xeon).", "r²SCAN single point with force-theorem magnetic anisotropy, continued from the converged state (6 atoms, 576 k-points, 4,608-point k-mesh for the non-self-consistent bands, spin-polarised): 3.3 min on 4 vCPUs (Intel Xeon).", "Together these used 15 vCPU-minutes."]}}